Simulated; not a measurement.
{"material": "amorphous SiO₂/largely crystalline HfO₂ with an oxide layer of 75% Ta and 25% Ca", "family": "dipole layers between amorphous silica and largely crystalline hafnia", "design": {"dopant": "Ca", "codopant": "Ta", "share": 75}, "added_cations_1e14_per_cm2": {"Ca": 1.81, "Ta": 5.44}, "method": "Learned potentials made this structure. NEP89 quenched the two films, and PET-MAD relaxed them, and then, with every mass set to 25 u, melted the middle of the stack at 5000 K, held it at 3200 K for 4.5 ps, cooled it to 1400 K in 9 ps and then to 100 K, and relaxed it. r²SCAN at 500 eV (PAW, Γ point, dipole correction) then relaxed it for up to 12 steps, towards 0.12 eV/Å. Atoms tagged 0 stayed where the potentials put them, and those tagged 2 moved as one body. The undoped stacks' and crystalline oxides' values were calculated beforehand in the DFT code, with the same PAW files. A threshold shift is the vacuum step of a blank, which is the same stack with a layer of HfO₂, less this stack's.", "check_against_measurements": "This method missed its check: for six elements, differences between mean shifts were 0.32 V off, where 0.25 was allowed and predicting no change gives 0.44. That supports a large change's direction, and not its size. The other quantities are unchecked. No measured shift was compared for Ca.", "limits": "There is no silicon channel, gate metal or fixed charge, and the layer was put at the interface by hand. The potentials have no explicit long-range electrostatics. PET-MAD's energies favour large dipoles more than r²SCAN's do, so it probably exaggerates differences between layers. The slab's free faces can set its gap. The melt's height is fixed by an assumed volume for each oxide, which the added thickness mostly repeats.", "note": "This is one small glass. Its step scatters from glass to glass by 0.6 to 1.2 V, depending on the layer, so only the mean of many is a prediction. A state's shares are as the DFT code divides it among the atoms, and another division would give other shares.", "zero_of_the_shifts": "The blank only adds HfO₂ to HfO₂, which should shift nothing, yet its vacuum step lies 0.26 ± 0.05 V from that of the stack with no layer, for an unknown cause. So the zero of these shifts is unsure by about that much, and those from the blank were mostly more negative than the measured ones.", "threshold_shift_of_all_cells_V": {"mean": -0.268, "standard_error": 0.07, "cells": 128, "mean_from_the_stack_with_no_layer": -0.003}, "r2SCAN": {"vacuum_step_hafnia_less_silica_eV": -1.506, "slab_gap_eV": 3.601, "highest_filled_state_shares": {"O": 0.94, "Si": 0.04, "Hf": 0.0, "Ta": 0.0, "Ca": 0.02}, "lowest_empty_state_shares": {"O": 0.35, "Si": 0.01, "Hf": 0.02, "Ta": 0.61, "Ca": 0.01}, "threshold_shift_V": 0.006, "largest_force_left_eV_per_angstrom": 0.048, "dopants": {"Ca": {"effective_coordination_number": 4.54, "oxygen_bond_angstrom": 2.358, "share_of_its_oxygens_on_Si": 0.5, "share_of_its_oxygens_on_Hf": 0.3}, "Ta": {"effective_coordination_number": 5.12, "oxygen_bond_angstrom": 1.945, "share_of_its_oxygens_on_Si": 0.31, "share_of_its_oxygens_on_Hf": 0.42}}, "Si_O_Si_bridges": 43, "oxygens_on_one_Si": 10, "O_O_bonds": 0}, "structure_from_the_learned_potentials": {"cell_angstrom": [10.5, 10.5, 29.0], "elements": "O Si O O O O Si O O O Si O O O Si O O Si O Si O Si O O O Si O Si Si O Si Si O O O O Si O O O O O Si O O O O O Si Si Si Si O O O O O O O O Si O O Si Si Si O O Si O Si O O Hf O Hf Hf Hf Hf O Hf O Hf Hf O O Hf O Hf O Hf O Hf O O Hf O O O Hf O Hf O O O O O O O O O O Hf O O O O O O O O O O O Hf Hf Hf O Hf O O Hf O O O O Hf O Hf O Hf O O O O Ta O O Ca Ta O O O Ta O O O O O O Ta O Ta Ca Ta O O O O", "tags": "0101000010011010010001010111010000100011110111101101010110111110100100111122112212211212121122221111122122211221212221111222122111121211122221211111111111111111111111111", "positions_angstrom": [[2.121, 7.28, 5.03], [5.628, 8.274, 9.597], [10.264, 1.556, 7.765], [6.668, 4.371, 15.02], [2.691, 8.242, 7.519], [8.355, 8.876, 6.584], [4.831, 10.38, 5.914], [0.05, 10.174, 5.804], [1.393, 2.8, 15.307], [6.27, 8.581, 8.152], [0.687, 0.964, 6.541], [2.17, 9.0, 11.783], [1.396, 2.405, 9.716], [10.127, 7.461, 5.401], [1.01, 7.952, 11.247], [0.096, 8.623, 7.817], [5.405, 4.219, 6.18], [5.031, 6.064, 9.871], [1.073, 3.748, 7.37], [0.381, 2.865, 8.524], [3.674, 9.359, 5.335], [9.236, 3.746, 10.945], [3.021, 3.514, 5.507], [5.496, 9.574, 10.496], [0.8, 4.905, 5.046], [8.078, 5.19, 15.245], [8.668, 5.929, 13.92], [2.39, 10.363, 12.616], [0.868, 6.426, 5.614], [4.486, 4.902, 10.816], [1.425, 3.586, 5.794], [3.498, 0.993, 8.136], [4.831, 1.484, 5.44], [4.603, 10.494, 7.506], [5.909, 1.476, 11.207], [6.742, 6.724, 6.423], [9.913, 8.779, 6.355], [4.023, 2.496, 7.738], [4.956, 3.591, 13.182], [2.67, 3.316, 11.829], [8.042, 10.386, 11.438], [8.541, 5.152, 11.393], [6.857, 8.356, 6.666], [4.184, 7.456, 9.63], [0.784, 6.798, 12.302], [9.681, 3.662, 9.361], [6.384, 6.945, 10.275], [1.055, 6.288, 7.232], [3.875, 4.276, 12.182], [7.933, 6.222, 12.476], [1.317, 7.613, 8.122], [8.94, 9.168, 12.062], [0.813, 2.128, 5.392], [10.206, 8.952, 11.109], [2.126, 0.716, 7.284], [3.48, 5.55, 13.194], [1.39, 1.049, 12.071], [6.137, 9.443, 5.67], [8.201, 2.565, 11.346], [1.354, 7.414, 9.724], [4.718, 0.422, 10.9], [0.092, 3.398, 11.792], [7.307, 0.952, 16.333], [5.452, 5.758, 6.793], [7.379, 1.296, 11.863], [3.242, 7.932, 6.002], [4.287, 6.706, 6.186], [3.645, 0.828, 9.741], [4.372, 2.923, 6.195], [5.309, 5.519, 8.4], [1.375, 2.496, 11.352], [8.128, 7.774, 12.133], [9.412, 1.833, 17.996], [7.868, 5.808, 18.476], [2.568, 3.423, 21.949], [4.318, 4.838, 22.435], [4.411, 5.752, 18.749], [9.482, 3.177, 19.85], [4.317, 10.085, 22.448], [6.072, 5.95, 22.154], [6.092, 8.466, 19.868], [9.566, 3.42, 21.953], [0.817, 4.835, 22.435], [2.628, 8.326, 19.759], [6.352, 6.0, 12.896], [2.567, 0.698, 22.152], [9.619, 8.359, 19.823], [4.316, 8.711, 23.92], [0.561, 0.556, 18.593], [7.814, 3.462, 23.908], [4.341, 0.567, 18.608], [7.864, 6.176, 16.471], [9.568, 2.169, 23.537], [2.567, 8.672, 21.965], [4.314, 3.466, 23.906], [0.819, 10.083, 22.448], [2.63, 6.67, 18.362], [7.651, 9.861, 20.271], [3.791, 1.731, 16.713], [0.791, 5.749, 18.504], [0.888, 7.269, 20.035], [7.82, 4.835, 22.438], [0.817, 6.27, 23.966], [6.129, 9.647, 18.104], [4.318, 1.026, 23.965], [6.065, 3.425, 21.951], [6.065, 8.673, 21.965], [0.85, 4.498, 20.139], [7.766, 7.282, 19.914], [0.818, 1.025, 23.967], [0.82, 3.464, 23.906], [1.128, 10.341, 16.792], [2.568, 7.416, 23.544], [4.317, 2.107, 20.096], [7.823, 6.269, 23.968], [9.567, 0.692, 22.157], [6.07, 0.698, 22.154], [9.666, 6.916, 18.325], [4.474, 4.645, 20.379], [3.2, 9.266, 17.986], [0.825, 9.717, 20.174], [9.569, 5.948, 22.15], [9.566, 8.669, 21.963], [4.318, 6.271, 23.964], [6.049, 3.185, 19.85], [7.816, 10.083, 22.45], [6.068, 2.173, 23.535], [9.383, 9.784, 18.399], [2.39, 2.843, 19.912], [7.889, 4.588, 20.269], [6.002, 1.744, 18.367], [2.568, 2.174, 23.534], [4.432, 9.825, 20.273], [2.566, 5.95, 22.15], [9.14, 4.011, 15.491], [4.039, 4.357, 15.645], [7.718, 0.619, 18.489], [7.818, 1.024, 23.97], [9.569, 7.416, 23.544], [0.818, 8.711, 23.92], [6.07, 7.418, 23.546], [4.385, 7.28, 20.117], [7.813, 8.71, 23.922], [6.125, 4.589, 18.345], [7.302, 1.249, 13.559], [5.154, 5.39, 14.26], [9.491, 4.361, 18.154], [5.272, 6.924, 15.368], [1.308, 6.062, 14.238], [2.753, 3.312, 16.558], [3.133, 4.079, 18.336], [3.922, 0.326, 12.294], [4.604, 9.483, 15.827], [8.358, 0.297, 14.892], [5.931, 7.164, 18.04], [2.485, 0.956, 19.116], [9.746, 1.393, 15.404], [1.971, 7.769, 15.614], [7.49, 9.033, 15.561], [9.258, 9.679, 13.581], [10.338, 2.99, 16.49], [1.242, 2.575, 17.845], [2.535, 9.422, 15.986], [5.658, 2.254, 15.228], [5.981, 8.402, 16.414], [2.34, 10.2, 14.223], [0.515, 1.932, 20.234], [1.098, 4.825, 16.634], [7.83, 2.021, 20.01]]}, "structure_after_r2SCAN": {"cell_angstrom": [10.5, 10.5, 29.0], "elements": "O Si O O O O Si O O O Si O O O Si O O Si O Si O Si O O O Si O Si Si O Si Si O O O O Si O O O O O Si O O O O O Si Si Si Si O O O O O O O O Si O O Si Si Si O O Si O Si O O Hf O Hf Hf Hf Hf O Hf O Hf Hf O O Hf O Hf O Hf O Hf O O Hf O O O Hf O Hf O O O O O O O O O O Hf O O O O O O O O O O O Hf Hf Hf O Hf O O Hf O O O O Hf O Hf O Hf O O O O Ta O O Ca Ta O O O Ta O O O O O O Ta O Ta Ca Ta O O O O", "tags": "0101000010011010010001010111010000100011110111101101010110111110100100111122112212211212121122221111122122211221212221111222122111121211122221211111111111111111111111111", "positions_angstrom": [[2.121, 7.28, 5.03], [5.67, 8.293, 9.611], [10.264, 1.556, 7.765], [6.928, 4.505, 14.772], [2.691, 8.242, 7.519], [8.355, 8.876, 6.584], [4.831, 10.38, 5.914], [0.05, 10.174, 5.804], [1.664, 2.968, 15.029], [6.27, 8.581, 8.152], [0.687, 0.964, 6.541], [2.295, 9.124, 11.606], [1.424, 2.441, 9.696], [10.127, 7.461, 5.401], [1.119, 8.062, 11.156], [0.096, 8.623, 7.817], [5.405, 4.219, 6.18], [5.079, 6.083, 9.86], [1.073, 3.748, 7.37], [0.381, 2.865, 8.524], [3.674, 9.359, 5.335], [9.304, 3.884, 10.864], [3.021, 3.514, 5.507], [5.58, 9.598, 10.511], [0.8, 4.905, 5.046], [8.326, 5.342, 14.97], [8.826, 6.148, 13.663], [2.486, 10.459, 12.487], [0.868, 6.426, 5.614], [4.562, 4.894, 10.775], [1.425, 3.586, 5.794], [3.498, 0.993, 8.136], [4.831, 1.484, 5.44], [4.603, 10.494, 7.506], [6.004, 1.542, 11.06], [6.742, 6.724, 6.423], [9.913, 8.779, 6.355], [4.023, 2.496, 7.738], [5.09, 3.637, 13.115], [2.724, 3.376, 11.818], [8.216, 10.573, 11.187], [8.676, 5.34, 11.189], [6.857, 8.356, 6.666], [4.229, 7.479, 9.681], [0.862, 6.988, 12.276], [9.704, 3.712, 9.293], [6.451, 6.951, 10.224], [1.055, 6.288, 7.232], [3.969, 4.292, 12.15], [8.043, 6.416, 12.243], [1.317, 7.613, 8.122], [9.077, 9.329, 11.814], [0.813, 2.128, 5.392], [10.343, 9.066, 10.885], [2.126, 0.716, 7.284], [3.621, 5.599, 13.13], [1.44, 1.129, 12.024], [6.137, 9.443, 5.67], [8.209, 2.776, 11.282], [1.428, 7.379, 9.701], [4.81, 0.473, 10.842], [0.138, 3.499, 11.732], [7.583, 1.079, 16.104], [5.452, 5.758, 6.793], [7.484, 1.42, 11.694], [3.242, 7.932, 6.002], [4.287, 6.706, 6.186], [3.677, 0.828, 9.73], [4.372, 2.923, 6.195], [5.309, 5.519, 8.4], [1.421, 2.58, 11.323], [8.199, 7.974, 11.892], [9.678, 1.976, 17.723], [8.148, 5.956, 18.203], [2.856, 3.564, 21.655], [4.607, 4.978, 22.141], [4.684, 5.879, 18.446], [9.762, 3.317, 19.563], [4.606, 10.225, 22.154], [6.361, 6.09, 21.86], [6.364, 8.602, 19.588], [9.855, 3.56, 21.659], [1.106, 4.975, 22.141], [2.92, 8.442, 19.497], [6.487, 6.122, 12.702], [2.856, 0.838, 21.858], [9.907, 8.485, 19.542], [4.605, 8.851, 23.626], [0.823, 0.687, 18.324], [8.102, 3.602, 23.613], [4.613, 0.717, 18.343], [8.15, 6.309, 16.216], [9.857, 2.309, 23.242], [2.856, 8.812, 21.671], [4.603, 3.606, 23.611], [1.107, 10.223, 22.154], [2.908, 6.811, 18.096], [7.912, 10.008, 19.992], [4.03, 1.843, 16.456], [1.084, 5.886, 18.24], [1.172, 7.39, 19.774], [8.108, 4.976, 22.144], [1.106, 6.41, 23.671], [6.394, 9.802, 17.832], [4.607, 1.167, 23.671], [6.353, 3.565, 21.657], [6.354, 8.813, 21.671], [1.12, 4.63, 19.863], [8.049, 7.434, 19.629], [1.107, 1.165, 23.672], [1.109, 3.604, 23.611], [1.386, 10.38, 16.589], [2.857, 7.556, 23.25], [4.596, 2.241, 19.819], [8.112, 6.409, 23.674], [9.856, 0.832, 21.863], [6.358, 0.838, 21.86], [9.96, 7.05, 18.051], [4.767, 4.785, 20.08], [3.537, 9.382, 17.735], [1.116, 9.841, 19.882], [9.858, 6.088, 21.856], [9.854, 8.809, 21.669], [4.606, 6.411, 23.67], [6.325, 3.329, 19.56], [8.105, 10.223, 22.156], [6.357, 2.313, 23.241], [9.641, 9.922, 18.141], [2.659, 2.963, 19.649], [8.184, 4.736, 19.975], [6.272, 1.904, 18.076], [2.857, 2.314, 23.24], [4.706, 9.958, 19.997], [2.855, 6.09, 21.855], [9.454, 4.208, 15.162], [4.364, 4.526, 15.585], [7.993, 0.764, 18.234], [8.107, 1.164, 23.676], [9.858, 7.556, 23.25], [1.107, 8.851, 23.626], [6.358, 7.559, 23.252], [4.673, 7.398, 19.834], [8.102, 8.85, 23.627], [6.412, 4.729, 18.056], [7.465, 1.321, 13.377], [5.354, 5.516, 14.108], [9.774, 4.49, 17.847], [5.519, 7.06, 15.166], [1.436, 6.151, 14.147], [3.002, 3.429, 16.315], [3.356, 4.214, 18.096], [4.022, 0.446, 12.238], [4.86, 9.628, 15.527], [8.611, 0.421, 14.66], [6.206, 7.312, 17.772], [2.753, 1.092, 18.833], [9.997, 1.552, 15.139], [2.267, 7.798, 15.472], [7.76, 9.16, 15.33], [9.455, 9.82, 13.32], [10.584, 3.143, 16.212], [1.493, 2.701, 17.554], [2.799, 9.468, 15.788], [5.932, 2.392, 15.084], [6.231, 8.569, 16.17], [2.438, 10.234, 14.074], [0.785, 2.065, 19.958], [1.372, 4.968, 16.373], [8.104, 2.167, 19.738]]}, "run_times": ["melt and quench of 2 cells with the learned potential PET-MAD, 64 runs (169 atoms): 2,121 to 4,996 s each on 4 vCPUs (AMD EPYC, Intel Xeon).", "r²SCAN relaxation, 128 runs (169 atoms): 104 to 1,045 s each on 16 vCPUs (AMD EPYC, Intel Xeon).", "HSE06 single point, 4 runs (169 atoms): 406 to 755 s each on 16 vCPUs (AMD EPYC)."]}